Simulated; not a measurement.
{"formula": "Mg3In2Se6", "space_group": "R3", "property": "band gap", "method": {"name": "HSE06, without phonons or spin–orbit coupling, but for the values that name the coupling", "program": "dft", "known_error": "In our tests on 150 semiconductors to which it gave 1 to 4 eV, HSE06 missed the measured gap by 0.3 eV on average, and was up to about 1 eV too narrow in ionic ones."}, "structure": {"cell": {"a": 7.226, "c": 20.198}, "sites": [["Mg", "9b", 0.0021, 0.3171, 0], ["In", "3a", 0, 0, 0.1636], ["In", "3a", 0, 0, 0.4993], ["Se", "3a", 0, 0, 0.2941], ["Se", "3a", 0, 0, 0.6287], ["Se", "3a", 0, 0, 0.9525], ["Se", "9b", 0.0223, 0.3542, 0.4614]], "relaxed_in": "r²SCAN+rVV10", "starting_structure": "a calculated one, made by putting other elements into a structure from the Materials Project or the Crystallography Open Database and relaxing it with the learned potential PET-OMat"}, "values": {"band_gap_eV": 2.0, "gap_type": "direct", "valence_top_at": "Γ", "conduction_bottom_at": "Γ", "least_direct_gap_eV": 2.0, "band_gap_with_spin_orbit_eV": 1.97}, "ground_state": {"method": "r²SCAN+rVV10", "program": "dft", "energy_above_hull_meV_per_atom": 39, "band_gap_eV": 1.5, "magnetic_order": "none"}, "notes_on_the_results": {"notes": ["The gap with spin–orbit coupling is HSE06's, less the 0.03 eV that the coupling takes from the gap in r²SCAN on this structure."]}, "run_times": {"this_property": ["HSE06 single point with band energies (11 atoms, 50 k-points, bands at 2 k-points): 44 s on 16 vCPUs (AMD EPYC).", "r²SCAN single point, 2 runs (11 atoms): 13 s (50 k-points) and 22 s (5×5×5 k-mesh) on 4 vCPUs (AMD EPYC).", "r²SCAN single point with band energies, 2 runs (11 atoms, 50 k-points): 13 s (bands at 3 k-points) and 26 s (bands at 36 k-points) on 4 vCPUs (AMD EPYC).", "r²SCAN+SOC single point with band energies (11 atoms, 50 k-points, with a search for the band edges over many further k-points): 47 s on 16 vCPUs (AMD EPYC).", "Together these used 29 vCPU-minutes.", "Of these, the runs added for a study of the band edges with spin–orbit coupling (methods run: r²SCAN, r²SCAN+SOC) used 17 vCPU-minutes.", "A calculation may also rest on runs that weren't added for it."]}}